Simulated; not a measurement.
{"step": "ZrCpCl* → ZrCl* + (Cp)*", "abbreviations": {"Cp": "cyclopentadienyl, C5H5"}, "face": "D0₂₃-ZrAl₃(110)", "about": "Part of a network of reactions for the thermal atomic layer deposition of ZrAl3 on itself. The slab was cut from the crystal at rev-vdW-DF2's lattice (a = 4.007, c = 17.296 Å), and is 8.6 Å thick, with its lowest 57% of atoms held and Al outermost. In rev-vdW-DF2 it had the lowest surface energy of 26 endings of 5 low-index faces that aren't polar, each in its smallest cell, at chemical potentials midway between those of the film's equilibria with its two neighbouring solids. In rev-vdW-DF2's tests of this slab with Cl, CO and an adatom, a finer k-mesh than the energies' moved an energy of adsorption by up to 0.03 eV (1.9%), a wider cell (where the site was the same) by 0.01 eV (0.7%), and more held layers by 0.05 eV (3.6%), where the percentages are of those energies' mean size. The film is taken to be this form of the crystal, though it may grow in another, or be amorphous.", "method": "Plane-wave PAW DFT in our DFT code. rev-vdW-DF2 made the structures and vibrations, from starts that learned potentials proposed, and r²SCAN+rVV10, optB88-vdW and RPBE are single points on those structures. optB88-vdW is close kin to rev-vdW-DF2, so their agreement shows little, and RPBE has no dispersion, so it binds large fragments too weakly. A star marks what is adsorbed. Each fragment is alone in its cell on a clean face, where a film that grows is crowded and rough. Energies are electronic, with no zero-point energy unless they say so. The slab is Al66Zr18, with its lowest 48 atoms held, in a cell of 1.47 nm² by 27.5 Å, with a dipole correction. Its k-mesh is 2×2 shifted for structures and 3×3 shifted for energies, which are extrapolated from a Gaussian smearing of 0.2 eV. Each energy had a search for lower electronic states. rev-vdW-DF2's also tested for a magnet, and the other methods have spin only where it found one. Wavenumbers are with the slab held still, so by the reduced mass the stretch of a bond to one of its atoms is too low, by up to about half where that atom is much the lighter. Reactants and products are each at their lowest found, and apart, from runs that aren't among those timed here. Atoms count as bonded within 1.22 times the sum of their covalent radii plus 0.1 Å, and hollows of different stacking aren't told apart.", "search": "The learned potential PET-MAD began 64 scans, and refined the lowest, which it also tried at 24 other places. Another learned potential climbed from 32 copies of the lowest tops. DFT tried 2 of the lowest paths, and a lower one may exist. Moves between sites and conformers are taken to be faster than the step. One calculator jumped between all these structures, which is the likely cause of any warning on its trajectory's energy.", "known_errors": ["Against 15 barriers of small molecules on Ru, Rh, Ir and NiAl, derived from measurements (three are those of functionals that match molecular beams, one of them RPBE), the mean absolute error was 0.41 eV (46% of the mean size) in rev-vdW-DF2, 0.50 (55%) in r²SCAN+rVV10, 0.35 (39%) in optB88-vdW and 0.16 (18%) in RPBE. On average rev-vdW-DF2 put the 7 from the gas 0.56 eV (77%) too low, the 5 splittings on the surface 0.29 eV (31%) too low and the 3 recombinations 0.28 eV (22%) too high. In rev-vdW-DF2, 29 differences between them of over 0.2 eV (0.87 on average) were 58% off, and 86% had the right sign. So rev-vdW-DF2 missed our pass mark (0.2 eV and 25%, with differences under 50% off and 85% right in sign). RPBE met it. Trends between faces are barely tested. No measured case had a halogen, a precursor or a large ligand, or was on Mo or a silicide.", "In all 26 whole reactions that were checked against tabulated enthalpies (of metal halides, carbonyls and RuO₄), all four methods put the way from the gaseous precursor to the film too far uphill, by a mean 1.6 to 1.9 eV a molecule (47% to 57% of the mean size). Their spread doesn't show this error, and how it's shared among the steps is unknown.", "A random 162 steps were searched again on PET-MAD alone, about three times as hard and from another seed. In rev-vdW-DF2 its top was over 0.1 eV lower (about 14% of a typical barrier) in 24, and that much higher in 11. Only 10 of the lower ones were converged saddles that lead to the products, and those were at most 0.5 eV lower.", "As a test of the program alone, VASP made r²SCAN+rVV10 single points on the same structures for 1099 steps of smaller fragments without spin. Its barriers differed from our DFT code's by a mean 0.004 eV (0.6% of their mean size), and by at most 0.03."], "outcome": "The top is a saddle that was converged on DFT's forces, with a negative curvature along its mode. DFT relaxations from its two sides gave the structures before and after it. Those could stop at 0.05 eV/Å, so either may be a shelf and no true minimum. It's the highest point of a path of several stages, not all of which DFT followed.", "top_above_the_reactants_eV": {"rev-vdW-DF2": 1.74, "r²SCAN+rVV10": 1.88, "optB88-vdW": 1.68, "RPBE": 1.55, "range": "0.33 eV, 19% of their mean size (0.20 eV without RPBE)"}, "reaction_energy_eV": {"rev-vdW-DF2": 1.12, "r²SCAN+rVV10": 1.22, "optB88-vdW": 1.08, "RPBE": 0.94, "range": "0.28 eV, 26% of their mean size (0.14 eV without RPBE)", "signs": "agree"}, "rates": {"about": "By transition-state theory, at kT/h over the highest in free energy of the top and the two sides, with no tunnelling, diffusion or count of equivalent paths. Where two fragments meet, a constant is per site, and is to be multiplied by both coverages. The adsorbate's atoms vibrate harmonically on a rigid slab, with imaginary modes and those under 50 cm⁻¹ raised to that, which understates the entropy of what is loosely bound.", "°C": [200, 300, 400], "forward": {"rev-vdW-DF2_zero_point_change_to_the_top_eV": -0.06, "rev-vdW-DF2_prefactor_over_the_top_at_300_°C_per_s": "2.7e+13", "log10_rate_constant_per_s": {"rev-vdW-DF2": [-4.5, -1.3, 0.9], "r²SCAN+rVV10": [-6.0, -2.5, -0.1], "optB88-vdW": [-3.8, -0.8, 1.4], "RPBE": [-2.5, 0.4, 2.3], "range": [3.5, 2.9, 2.4], "range_without_RPBE": [2.2, 1.7, 1.5]}}, "backward": {"rev-vdW-DF2_zero_point_change_to_the_top_eV": -0.02, "rev-vdW-DF2_prefactor_over_the_top_at_300_°C_per_s": "4.9e+12", "log10_rate_constant_per_s": {"rev-vdW-DF2": [6.3, 7.4, 8.2], "r²SCAN+rVV10": [5.9, 7.1, 7.9], "optB88-vdW": [6.5, 7.6, 8.4], "RPBE": [6.4, 7.5, 8.3], "range": [0.6, 0.5, 0.5], "range_without_RPBE": [0.6, 0.5, 0.5]}}}, "in_rev-vdW-DF2": {"apart": {"ZrCpCl*": "Zr to 5 Al; Cl to 1 Al", "ZrCl*": "Zr to 5 Al", "(Cp)*": "C to 1 Al (×2)"}, "along_the_path": {"before": {"eV_against_the_top_on_the_structures_mesh": -0.51, "parting_Zr1–C8_Å": 2.64, "bonded": "Zr to 5 Al and 1 Zr; C to 1 Al"}, "top": {"eV_against_the_top_on_the_structures_mesh": 0.0, "parting_Zr1–C8_Å": 4.04, "bonded": "Zr to 5 Al; C to 1 Al (×2)"}, "after": {"eV_against_the_top_on_the_structures_mesh": -0.66, "parting_Zr1–C8_Å": 4.82, "bonded": "Zr to 5 Al; C to 1 Al (×2)"}}, "at_the_top": {"bonds_to_the_slab_Å": {"Zr1–Al(s)": [2.78, 2.86, 2.86, 2.9, 2.91], "C2–Al(s)": [2.29], "C10–Al(s)": [2.31]}, "own_bonds_Å": {"C2–C4": 1.43, "C4–C6": 1.4, "C6–C8": 1.42, "C2–C10": 1.46, "C8–C10": 1.41, "Zr1–Cl12": 2.38}, "bader_charge_e": -0.19, "bader_charges_e": {"Zr1": 1.16, "C2": -0.38, "C4": -0.07, "C6": -0.05, "C8": -0.07, "C10": -0.29, "Cl12": -0.65}, "work_function_eV": {"clean": 4.21, "with_it": 4.72}, "largest_move_of_a_slab_atom_Å": 0.41, "wavenumbers_cm-1": "72i 36 41 55 57 108 111 116 136 150 242 363 548 587 718 734 764 809 812 827 883 973 987 1047 1049 1103 1230 1295 1336 1405 1438 3028 3111 3119 3128 3136", "structure_Å": "Zr1 0.00 0.00 1.26; C2 -2.22 -5.29 2.22; H3 -2.53 -6.34 2.25; C4 -3.04 -4.17 2.60; H5 -4.13 -4.15 2.54; C6 -2.20 -3.14 3.02; H7 -2.52 -2.15 3.34; C8 -0.86 -3.57 2.94; H9 0.02 -2.99 3.22; C10 -0.83 -4.89 2.44; H11 0.02 -5.57 2.42; Cl12 -0.12 0.23 3.62; Al(s) 0.03 -0.05 -1.52; Al(s) 0.58 -2.54 0.07; Al(s) 2.57 -0.54 0.12; Al(s) -0.51 2.47 -0.19; Al(s) -2.49 0.42 -0.19; Al(s) -1.36 -4.60 0.21"}}, "run_times": ["a search for a fragment's poses with the learned potential PET-MAD (96 atoms): 630 s on 16 vCPUs (AMD EPYC).", "a search for a step's saddles with the learned potential PET-MAD (96 atoms): 2,895 s on 16 vCPUs (AMD EPYC).", "rev-vdW-DF2 search for a saddle and its ends in our DFT code, with the learned potential PET-MAD choosing the steps, 2 runs (96 atoms): 985 to 1,470 s each on 16 vCPUs (Intel Xeon).", "rev-vdW-DF2 relaxation of a slab in our DFT code (84 atoms): 34 s on 16 vCPUs (Intel Xeon).", "rev-vdW-DF2 single point on a slab in our DFT code, with a search for lower electronic states, 3 runs (84 to 96 atoms): 20 to 363 s each on 16 vCPUs (AMD EPYC, Intel Xeon).", "r²SCAN+rVV10 single point on a slab in our DFT code, with a search for lower electronic states, 2 runs (84 to 96 atoms): 112 to 194 s each on 16 vCPUs (AMD EPYC).", "optB88-vdW single point on a slab in our DFT code, with a search for lower electronic states, 2 runs (84 to 96 atoms): 71 to 95 s each on 16 vCPUs (AMD EPYC, Intel Xeon).", "RPBE single point on a slab in our DFT code, with a search for lower electronic states, 2 runs (84 to 96 atoms): 30 to 164 s each on 16 vCPUs (AMD EPYC, Intel Xeon).", "searches for saddles and their ends with a learned potential, and not DFT (96 atoms): 36 s on one shared H100.", "rev-vdW-DF2 force constants of an adsorbate by finite differences in our DFT code, 2 runs (96 atoms): 486 to 1,244 s each on 16 vCPUs (AMD EPYC, Intel Xeon)."]}